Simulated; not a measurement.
{"formula": "LaPd6Sb4", "space_group": "P-6m2", "property": "orbital make-up of the electronic states", "method": {"name": "r²SCAN, with Löwdin's projections of the states", "program": "our DFT code", "known_error": "In our tests on 61 crystals, our DFT code and VASP agreed within 0.05 eV on a centre and 1 point on a share nine times in ten, but another choice of orbitals often changes a share by 10 to 60% of itself, and typically moves a centre by 0.1 eV, or by 0.3 for an early metal's d and 0.7 for a metal's p."}, "notes": ["Our DFT code projects the states on free atoms' orbitals, made orthogonal by Löwdin's method, and our own script averages over energy, so counts and shares are approximate.", "A shell's centre is the mean energy of the middle 80% of its filled states, over all its element's atoms, and its marks are the means around their 10% and 90% points. Its count includes its share of the bonds, so a formally empty shell has one too.", "Energies are from the Fermi level, and states are counted down to −12 eV, or −17 for La 5d, Sb 5s and Sb 5p. A shell may have gaps between its marks, so its centre is a mean and needn't be a level. Weight in a distant band can pull a mark far out, and the centre too.", "Densities of states are of both spins, and are converged to about 5%, except beside narrow peaks and in dips. Those at the Fermi level are averaged over about 0.1 eV, so beside a steep edge they take in its tail.", "The rest of the states lies in shells that aren't named, such as most elements' outer s, or in no orbital, as between the atoms. Most metals' empty p shells aren't projected on, so their neighbours' counts and shares take in part of that weight.", "The d shell of La is wide enough to take in part of the neighbours' states, so its weight in the filled states and at the Fermi level can be too high.", "The f shell of La is empty in the free atom, so its count is mixed in from other states, and its weight in the filled states and at the Fermi level depends much on the projection.", "These states are calculated without spin–orbit coupling, which would split Sb 5p."], "values": {"filled_shells": {"La 5d": {"electrons_per_atom": 2.3, "centre_eV": -2.71, "lower_mark_eV": null, "upper_mark_eV": -0.4}, "La 4f": {"electrons_per_atom": 0.2, "centre_eV": -2.08, "lower_mark_eV": -5.4, "upper_mark_eV": -0.2}, "Pd 4d": {"electrons_per_atom": 9.4, "centre_eV": -3.4, "lower_mark_eV": -5.2, "upper_mark_eV": -1.8}, "Sb 5s": {"electrons_per_atom": 1.6, "centre_eV": -10.24, "lower_mark_eV": -11.6, "upper_mark_eV": -4.3}, "Sb 5p": {"electrons_per_atom": 3.4, "centre_eV": -4.06, "lower_mark_eV": -6.1, "upper_mark_eV": -0.8}}, "states_at_the_fermi_level_per_eV_per_atom": 0.35, "mean_states_per_eV_per_atom_in_ranges_from_the_fermi_level": {"−1.5 to 0 eV": 0.48, "−0.3 to 0 eV": 0.35, "0 to 0.3 eV": 0.45, "0 to 1.5 eV": 0.46}, "shares_at_the_fermi_level_percent": {"Sb 5p": 37, "Pd 4d": 35, "La 5d": 10, "Sb 5s": 7, "La 4f": 3, "the rest": 8}, "states_at_the_fermi_level_per_eV_per_atom_of_its_element": {"La 5d": 0.4, "La 4f": 0.1, "Pd 4d": 0.22, "Sb 5s": 0.066, "Sb 5p": 0.36}}, "structure": {"cell": {"a": 7.671, "c": 4.284}, "sites": [["La", "1a", 0, 0, 0], ["Pd", "3j", 0.5394, 0.4606, 0], ["Pd", "3k", 0.2042, 0.7958, 0.5], ["Sb", "1c", "1/3", "2/3", 0], ["Sb", "3k", 0.8098, 0.1902, 0.5]], "relaxed_in": "r²SCAN", "starting_structure": "a calculated one from the Alexandria database"}, "ground_state": {"method": "r²SCAN", "program": "our DFT code", "energy_above_hull_meV_per_atom": 49, "magnetic_order": "none"}, "notes_on_the_results": {"notes": ["Part of La 5d lies far down, among the s bands, which pull its lower mark down to −7.8 eV, so that isn't given as a value.", "Within 1.5 eV of the Fermi level the density of states, per eV and atom and averaged over about 0.1 eV, is highest (0.68) at −0.60 eV. Within 1.5 eV of the Fermi level it is lowest (0.31) at +1.10 eV."]}, "run_times": {"this_property": ["Our DFT code, r²SCAN single point with density of states (11 atoms, 288 k-points, 1,500-point k-mesh for the density of states): 35 s on 16 vCPUs (AMD EPYC)."]}}